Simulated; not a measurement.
{"formula": "La2Ti3O9", "space_group": "P6_3/m", "property": "elastic stiffness", "method": {"name": "r²SCAN, from the stresses under strains of about 1% with the atoms relaxed, at 0 K", "program": "dft", "known_error": "In our tests of r²SCAN on semiconductors and insulators without moments, the bulk modulus was typically 6% from the measured one (167 crystals), and the shear modulus 4%, mostly too high (57)."}, "notes": ["The constants are the independent ones, in Voigt's notation, with x along a and y in the plane of a and b.", "The remaining notes are on the crystal's structure and ground state.", "In a wide-gap oxide of Ti, V, Nb, Ta, Mo or W, the gap in r²SCAN is typically 0 to 15% below the measured edge of absorption, by our tests."], "caution": "The crystal's structure or ground state is in some doubt; see the notes after the results.", "structure": {"cell": {"a": 6.924, "c": 10.632}, "sites": [["La", "4f", "1/3", "2/3", 0.0452], ["Ti", "6h", 0.3094, 0.0789, 0.25], ["O", "6h", 0.076, 0.7937, 0.25], ["O", "12i", 0.0642, 0.6202, 0.61]], "relaxed_in": "r²SCAN", "starting_structure": "a calculated one from the Materials Project"}, "values": {"bulk_modulus_GPa": null, "shear_modulus_GPa": null, "young_modulus_GPa": null, "poisson_ratio": null, "elastically_stable": false, "elastic_constants_GPa": {"C11": 74.1, "C12": 56.8, "C13": 19.8, "C33": 86.0, "C44": -14.0}, "density_g_per_cm3": 4.25}, "ground_state": {"method": "r²SCAN", "program": "dft", "energy_above_hull_meV_per_atom": 139, "magnetic_order": "none"}, "notes_on_the_results": {"notes": ["The crystal is mechanically unstable, and has no moduli: the strain ε₄ lowers its energy.", "The remaining notes are on the crystal's structure and ground state.", "Another structure of this formula, one from the Materials Project in space group C2, lies 109 meV per atom below the crystal."]}, "run_times": {"this_property": ["r²SCAN relaxation in a fixed cell for the elastic constants, 5 runs (28 atoms, 75 k-points): from 17 s (5 steps) to 2.9 min (6 steps) on 16 vCPUs (Intel Xeon), summing to 5.3 min."]}}